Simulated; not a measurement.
{"material": "amorphous B₂O₃ on SiGe₃", "family": "amorphous insulators on silicon, germanium and other cubic channels", "design": {"channel": "SiGe3", "host": "B", "guest": null, "share": 0.3, "nitrogen": 0}, "what": "one periodic stack of amorphous B₂O₃ and SiGe₃(001), with two interfaces", "formula": "B62Ge64O109Si24", "method": "A stack is periodic, with two abrupt interfaces on SiGe₃(001), and has no native oxide, interlayer, hydrogen or fixed charge. The insulator has just enough extra anions to take the electrons of the faces' cut bonds. The channel is an unstrained, ordered cell of eight atoms, and not a random alloy. The insulator was melted and quenched between the faces by the learned potential PET-MAD, with every mass set to 25 u, under restraints that keep the channel whole, its back bonds free of anions, the anions apart and the film unpolarised. Then r²SCAN relaxed it for up to about eight steps at one k-point, with the channel's inner planes held, and lined up the two sides by the potentials at their atoms. The insulator's edges are medians over 6 cells of the glass alone, which PET-MAD quenched and r²SCAN relaxed. They are from PBE0 with 1/ε∞ of exact exchange, in one snapshot of PET-MAD's zero-point and 300 K vibrations. The channel's edges are HSE06's at r²SCAN's lattice, with the valence edge raised as spin–orbit coupling raises r²SCAN's. The code is our DFT code, but for the channel's lattice and spin–orbit shift and the glass's ε∞, which are VASP's.", "check_against_measurements": {"summary": "This method failed its check, against internal photoemission from one group on 12 channels and photoemission from seven groups on silicon. Between channels, a change in the insulator's conduction edge over the channel's valence edge was 0.68 eV off (root mean square), where 0.5 was allowed and predicting no change gives 0.70. A change of insulator was 0.69 eV off for electrons, against 0.64, and 0.87 for holes, against 0.92. Without silica, both were about twice as far off as predicting no change. Against internal photoemission, the conduction edges of insulators other than silica lay 0.5 eV too low on silicon, on average, and 0.5 eV too high on germanium. Barriers for holes were 0.7 eV too high on average, and Al₂O₃'s and HfO₂'s on silicon 0.9 to 2.3 eV too high. Nine of the alloy channels weren't compared, SiGe among them. The channel's gap, which the barrier for electrons subtracts, is unchecked, as are the density, the permittivity and the bonds.", "properties": {}}, "caveats": ["The potential feels no long-range field, and it sets where the ions near the interface end up, and so the interface's dipole. Melting eight pairs again in r²SCAN moved their mean barriers by up to 0.7 eV, and the standard errors leave that out.", "A stack has a gap if r²SCAN gives it over 0.3 eV at its one k-point. The others are averaged in, and the mean is unsound if they are the majority.", "By our own rule, a cell is partly crystallised if its cations' strongest Bragg peak is over half a perfect crystal's. Glassy ones have 0.15 to 0.4 of it, and some lie between.", "The hybrid's gaps of these glasses can miss those of real films by about 2 eV either way. Silica's is 9.9 eV against a measured 8.9 (Afanas'ev and Stesmans, 2000)."], "this_stack": {"electron_barrier_ev": 4.18, "hole_barrier_ev": 5.386, "r2scan_gap_at_one_k_point_ev": 0.289}, "mean_of_all_stacks": {"electron_barrier_ev": 4.46, "hole_barrier_ev": 5.106, "percent_with_a_gap": 80.0}, "partly_crystallised": false, "strongest_bragg_peak_of_the_cations": 0.144, "mean_atom_of_the_channel_faces": {"bonds_to_insulator_anions": 2.062, "bonds_to_insulator_cations": 0.0, "bonds_along_the_face": 0.0, "share_with_under_four_bonds": 0.125}, "largest_force_left_ev_angstrom": 0.296, "quench_ps": 13.8, "structure_from_learned_potential": {"lattice_angstrom": [[11.229, 0.0, 0.0], [0.0, 11.229, 0.0], [0.0, 0.0, 34.765]], "sites_fractional": [["Ge", 0.0167, 0.0136, 0.3949], ["Ge", 0.2271, 0.2183, 0.4042], ["Ge", 0.0013, 0.5038, 0.4009], ["Ge", 0.222, 0.7245, 0.3934], ["Ge", 0.49, 0.9776, 0.4043], ["Ge", 0.7833, 0.2969, 0.4037], ["Ge", 0.5263, 0.4969, 0.3974], ["Ge", 0.6933, 0.7331, 0.417], ["Ge", 0.3765, 0.1197, 0.3637], ["Ge", 0.3789, 0.6144, 0.3614], ["Ge", 0.8634, 0.1301, 0.3634], ["Ge", 0.8522, 0.6302, 0.3659], ["Si", 0.1246, 0.3661, 0.3637], ["Si", 0.1282, 0.8767, 0.3564], ["Si", 0.6408, 0.3709, 0.357], ["Si", 0.6272, 0.8661, 0.3637], ["Si", 0.2543, 0.0007, 0.3218], ["Si", 0.2477, 0.4923, 0.3238], ["Si", 0.7472, 0.995, 0.3243], ["Si", 0.7524, 0.503, 0.321], ["Ge", 0.9975, 0.2479, 0.3232], ["Ge", 0.9925, 0.7459, 0.3236], ["Ge", 0.5011, 0.2489, 0.3235], ["Ge", 0.4999, 0.7488, 0.3231], ["Ge", 0.1264, 0.1236, 0.2826], ["Ge", 0.3736, 0.3764, 0.2826], ["Ge", 0.1264, 0.6236, 0.2826], ["Ge", 0.3736, 0.8764, 0.2826], ["Ge", 0.6264, 0.1236, 0.2826], ["Ge", 0.8736, 0.3764, 0.2826], ["Ge", 0.6264, 0.6236, 0.2826], ["Ge", 0.8736, 0.8764, 0.2826], ["Ge", 0.0014, 0.9986, 0.2414], ["Ge", 0.2486, 0.2514, 0.2414], ["Ge", 0.0014, 0.4986, 0.2414], ["Ge", 0.2486, 0.7514, 0.2414], ["Ge", 0.5014, 0.9986, 0.2414], ["Ge", 0.7486, 0.2514, 0.2414], ["Ge", 0.5014, 0.4986, 0.2414], ["Ge", 0.7486, 0.7514, 0.2414], ["Ge", 0.3736, 0.1236, 0.201], ["Ge", 0.3736, 0.6236, 0.201], ["Ge", 0.8736, 0.1236, 0.201], ["Ge", 0.8736, 0.6236, 0.201], ["Si", 0.1264, 0.3764, 0.201], ["Si", 0.1264, 0.8764, 0.201], ["Si", 0.6264, 0.3764, 0.201], ["Si", 0.6264, 0.8764, 0.201], ["Si", 0.2486, 0.9986, 0.1615], ["Si", 0.2486, 0.4986, 0.1615], ["Si", 0.7486, 0.9986, 0.1615], ["Si", 0.7486, 0.4986, 0.1615], ["Ge", 0.0014, 0.2514, 0.1615], ["Ge", 0.0014, 0.7514, 0.1615], ["Ge", 0.5014, 0.2514, 0.1615], ["Ge", 0.5014, 0.7514, 0.1615], ["Ge", 0.1264, 0.1236, 0.1211], ["Ge", 0.3736, 0.3764, 0.1211], ["Ge", 0.1264, 0.6236, 0.1211], ["Ge", 0.3736, 0.8764, 0.1211], ["Ge", 0.6264, 0.1236, 0.1211], ["Ge", 0.8736, 0.3764, 0.1211], ["Ge", 0.6264, 0.6236, 0.1211], ["Ge", 0.8736, 0.8764, 0.1211], ["Ge", 0.9998, 0.9988, 0.0788], ["Ge", 0.258, 0.2462, 0.0779], ["Ge", 0.0038, 0.492, 0.0804], ["Ge", 0.2508, 0.7527, 0.0788], ["Ge", 0.5013, 0.0018, 0.0795], ["Ge", 0.7602, 0.2434, 0.0801], ["Ge", 0.4989, 0.4998, 0.0793], ["Ge", 0.7462, 0.7557, 0.0773], ["Ge", 0.3641, 0.101, 0.0345], ["Ge", 0.3721, 0.6255, 0.0373], ["Ge", 0.8685, 0.1093, 0.0354], ["Ge", 0.8687, 0.6113, 0.0418], ["Si", 0.1342, 0.377, 0.0394], ["Si", 0.1269, 0.8776, 0.0375], ["Si", 0.629, 0.369, 0.0444], ["Si", 0.6229, 0.8869, 0.0361], ["Si", 0.1396, 0.9856, 0.978], ["Si", 0.2212, 0.5253, 0.9982], ["Si", 0.6734, 0.0085, 0.9789], ["Si", 0.7548, 0.4759, 0.0035], ["Ge", 0.0341, 0.2229, 0.0017], ["Ge", 0.0125, 0.7225, 0.0056], ["Ge", 0.5194, 0.2325, 0.0047], ["Ge", 0.4498, 0.8025, 0.0029], ["O", 0.4431, 0.126, 0.9304], ["O", 0.5221, 0.362, 0.6235], ["B", 0.5891, 0.8991, 0.4691], ["O", 0.4935, 0.7906, 0.6755], ["B", 0.6784, 0.9034, 0.606], ["B", 0.7759, 0.1843, 0.5243], ["O", 0.5466, 0.3403, 0.6917], ["B", 0.6452, 0.1141, 0.6262], ["O", 0.8268, 0.2448, 0.8539], ["B", 0.6302, 0.6013, 0.5313], ["O", 0.154, 0.5231, 0.496], ["O", 0.3284, 0.9265, 0.669], ["B", 0.4309, 0.5007, 0.544], ["O", 0.6206, 0.2921, 0.8521], ["B", 0.3537, 0.3636, 0.9537], ["B", 0.5295, 0.6091, 0.8576], ["O", 0.6873, 0.2, 0.4988], ["B", 0.3524, 0.7223, 0.8766], ["O", 0.7654, 0.8249, 0.6158], ["O", 0.3485, 0.8907, 0.7871], ["O", 0.2276, 0.9267, 0.9472], ["B", 0.9054, 0.9083, 0.9635], ["O", 0.8393, 0.0783, 0.5237], ["B", 0.0379, 0.8123, 0.7814], ["O", 0.2199, 0.7117, 0.5197], ["O", 0.5504, 0.5118, 0.5387], ["O", 0.662, 0.2412, 0.4324], ["B", 0.3836, 0.3227, 0.764], ["O", 0.1103, 0.8599, 0.7544], ["B", 0.5412, 0.7897, 0.7112], ["O", 0.6402, 0.5837, 0.4197], ["O", 0.3138, 0.2925, 0.9248], ["B", 0.9296, 0.0608, 0.624], ["O", 0.9169, 0.831, 0.7793], ["B", 0.6069, 0.0238, 0.8337], ["O", 0.1034, 0.0266, 0.7147], ["O", 0.6481, 0.1509, 0.985], ["B", 0.2387, 0.5931, 0.5124], ["O", 0.7326, 0.8227, 0.8091], ["O", 0.7422, 0.5654, 0.5202], ["O", 0.6795, 0.5509, 0.9683], ["O", 0.3644, 0.89, 0.4195], ["B", 0.2046, 0.4206, 0.7933], ["O", 0.588, 0.1798, 0.6534], ["O", 0.4214, 0.4165, 0.7408], ["O", 0.4079, 0.9236, 0.9118], ["O", 0.6486, 0.7266, 0.7134], ["B", 0.6266, 0.4062, 0.838], ["O", 0.2772, 0.3282, 0.7812], ["B", 0.0941, 0.906, 0.7186], ["O", 0.6476, 0.994, 0.631], ["B", 0.3203, 0.8314, 0.4515], ["O", 0.1084, 0.2932, 0.6017], ["O", 0.5422, 0.5469, 0.7067], ["O", 0.3414, 0.848, 0.5545], ["O", 0.0523, 0.5685, 0.8461], ["O", 0.1189, 0.6193, 0.9839], ["O", 0.927, 0.0905, 0.5859], ["O", 0.1245, 0.229, 0.6965], ["B", 0.6437, 0.6096, 0.7075], ["O", 0.2393, 0.5361, 0.7854], ["O", 0.3937, 0.8004, 0.618], ["B", 0.6156, 0.8359, 0.5379], ["O", 0.3676, 0.1387, 0.8238], ["O", 0.1022, 0.6246, 0.394], ["O", 0.4593, 0.2285, 0.7693], ["B", 0.922, 0.8342, 0.5217], ["B", 0.0698, 0.3357, 0.6908], ["B", 0.2711, 0.6122, 0.7573], ["O", 0.5541, 0.4897, 0.8535], ["O", 0.4388, 0.4132, 0.43], ["O", 0.62, 0.8949, 0.5723], ["O", 0.9633, 0.8543, 0.4852], ["O", 0.3874, 0.4308, 0.5736], ["B", 0.7859, 0.2508, 0.588], ["B", 0.4032, 0.8395, 0.6553], ["O", 0.8198, 0.7494, 0.4481], ["O", 0.9351, 0.1512, 0.6501], ["O", 0.0036, 0.4766, 0.4507], ["B", 0.6357, 0.8063, 0.8323], ["O", 0.2415, 0.7428, 0.4435], ["O", 0.0039, 0.9789, 0.9612], ["O", 0.6181, 0.9099, 0.5067], ["O", 0.6991, 0.1656, 0.5954], ["B", 0.8885, 0.3203, 0.8785], ["B", 0.3026, 0.8713, 0.9218], ["O", 0.9521, 0.5721, 0.509], ["O", 0.2135, 0.6186, 0.7224], ["O", 0.3399, 0.7647, 0.8402], ["O", 0.4572, 0.3458, 0.9735], ["B", 0.3983, 0.8061, 0.7639], ["O", 0.805, 0.2731, 0.55], ["B", 0.847, 0.7848, 0.8083], ["B", 0.2531, 0.9843, 0.6436], ["B", 0.4178, 0.31, 0.4501], ["B", 0.6038, 0.634, 0.964], ["O", 0.3633, 0.6911, 0.7619], ["O", 0.4938, 0.8434, 0.7422], ["O", 0.2515, 0.9522, 0.6054], ["B", 0.8924, 0.3329, 0.9488], ["O", 0.8421, 0.3894, 0.9805], ["O", 0.2653, 0.9628, 0.8454], ["O", 0.5953, 0.7165, 0.5357], ["B", 0.7109, 0.2088, 0.8543], ["O", 0.0861, 0.7421, 0.8092], ["O", 0.578, 0.9077, 0.8437], ["O", 0.281, 0.762, 0.9065], ["B", 0.7932, 0.4676, 0.7266], ["O", 0.436, 0.6352, 0.8818], ["B", 0.3149, 0.8726, 0.8243], ["B", 0.0115, 0.6689, 0.8311], ["O", 0.9256, 0.9484, 0.6378], ["O", 0.9476, 0.9157, 0.5497], ["B", 0.4588, 0.1453, 0.7983], ["B", 0.618, 0.2338, 0.469], ["O", 0.9942, 0.2711, 0.9545], ["O", 0.308, 0.2552, 0.4462], ["O", 0.5316, 0.7165, 0.959], ["O", 0.1576, 0.1268, 0.9864], ["B", 0.2136, 0.2894, 0.6102], ["O", 0.8515, 0.741, 0.5316], ["B", 0.5518, 0.2946, 0.6557], ["B", 0.3012, 0.8029, 0.5211], ["O", 0.499, 0.259, 0.4745], ["B", 0.8113, 0.4248, 0.795], ["O", 0.926, 0.9112, 0.421], ["B", 0.8692, 0.8415, 0.6358], ["B", 0.5033, 0.4316, 0.7132], ["B", 0.0189, 0.4481, 0.8359], ["O", 0.2818, 0.1296, 0.885], ["O", 0.965, 0.3499, 0.6707], ["O", 0.3515, 0.5485, 0.5188], ["O", 0.5649, 0.0028, 0.4487], ["O", 0.6841, 0.089, 0.8557], ["B", 0.9175, 0.2716, 0.6443], ["O", 0.8364, 0.3366, 0.9146], ["O", 0.5752, 0.9678, 0.947], ["O", 0.5992, 0.6923, 0.84], ["B", 0.036, 0.5271, 0.4851], ["O", 0.8418, 0.3136, 0.6167], ["O", 0.7968, 0.963, 0.9596], ["O", 0.8926, 0.7051, 0.834], ["B", 0.3263, 0.8644, 0.5925], ["O", 0.8214, 0.3944, 0.7522], ["O", 0.3274, 0.2893, 0.619], ["O", 0.3476, 0.8572, 0.4887], ["O", 0.1199, 0.1103, 0.4198], ["O", 0.1262, 0.4333, 0.7063], ["B", 0.9032, 0.8383, 0.4514], ["O", 0.9866, 0.3783, 0.8691], ["O", 0.9087, 0.4582, 0.8106], ["O", 0.9169, 0.7432, 0.6526], ["B", 0.3064, 0.0761, 0.8507], ["B", 0.3466, 0.1822, 0.913], ["O", 0.0377, 0.6154, 0.6856], ["O", 0.0745, 0.8313, 0.688], ["B", 0.9058, 0.0287, 0.5527], ["B", 0.417, 0.3644, 0.6044], ["O", 0.1867, 0.0793, 0.654], ["O", 0.2829, 0.4615, 0.9614], ["O", 0.5573, 0.075, 0.8018], ["B", 0.8477, 0.6254, 0.5189], ["O", 0.1095, 0.389, 0.8135], ["B", 0.0124, 0.7319, 0.6769], ["O", 0.9155, 0.788, 0.9694], ["O", 0.756, 0.548, 0.7039], ["B", 0.1248, 0.5553, 0.7053], ["B", 0.1335, 0.1106, 0.6884], ["O", 0.5849, 0.7913, 0.4505], ["B", 0.4747, 0.0081, 0.9299], ["O", 0.6953, 0.4278, 0.8056]]}, "structure_after_r2scan": {"lattice_angstrom": [[11.229, 0.0, 0.0], [0.0, 11.229, 0.0], [0.0, 0.0, 34.765]], "sites_fractional": [["Ge", 0.0165, 0.0156, 0.3955], ["Ge", 0.2213, 0.2217, 0.4054], ["Ge", 0.0011, 0.5183, 0.4047], ["Ge", 0.2261, 0.7301, 0.3967], ["Ge", 0.4911, 0.9898, 0.4041], ["Ge", 0.7834, 0.3028, 0.4099], ["Ge", 0.5236, 0.501, 0.3975], ["Ge", 0.6781, 0.7421, 0.4206], ["Ge", 0.3764, 0.1301, 0.3634], ["Ge", 0.377, 0.6183, 0.3624], ["Ge", 0.8571, 0.1331, 0.3669], ["Ge", 0.8605, 0.6302, 0.3634], ["Si", 0.1175, 0.3717, 0.3652], ["Si", 0.1318, 0.8802, 0.3583], ["Si", 0.6452, 0.3724, 0.36], ["Si", 0.6254, 0.8689, 0.3635], ["Si", 0.2565, 0.0026, 0.3222], ["Si", 0.2458, 0.4939, 0.3248], ["Si", 0.7503, 0.9977, 0.325], ["Si", 0.7507, 0.5033, 0.3215], ["Ge", 0.9934, 0.248, 0.3247], ["Ge", 0.9968, 0.7512, 0.3241], ["Ge", 0.5057, 0.2555, 0.3237], ["Ge", 0.499, 0.7492, 0.3231], ["Ge", 0.1264, 0.1236, 0.2826], ["Ge", 0.3736, 0.3764, 0.2826], ["Ge", 0.1264, 0.6236, 0.2826], ["Ge", 0.3736, 0.8764, 0.2826], ["Ge", 0.6264, 0.1236, 0.2826], ["Ge", 0.8736, 0.3764, 0.2826], ["Ge", 0.6264, 0.6236, 0.2826], ["Ge", 0.8736, 0.8764, 0.2826], ["Ge", 0.0014, 0.9986, 0.2414], ["Ge", 0.2486, 0.2514, 0.2414], ["Ge", 0.0014, 0.4986, 0.2414], ["Ge", 0.2486, 0.7514, 0.2414], ["Ge", 0.5014, 0.9986, 0.2414], ["Ge", 0.7486, 0.2514, 0.2414], ["Ge", 0.5014, 0.4986, 0.2414], ["Ge", 0.7486, 0.7514, 0.2414], ["Ge", 0.3736, 0.1236, 0.201], ["Ge", 0.3736, 0.6236, 0.201], ["Ge", 0.8736, 0.1236, 0.201], ["Ge", 0.8736, 0.6236, 0.201], ["Si", 0.1264, 0.3764, 0.201], ["Si", 0.1264, 0.8764, 0.201], ["Si", 0.6264, 0.3764, 0.201], ["Si", 0.6264, 0.8764, 0.201], ["Si", 0.2486, 0.9986, 0.1615], ["Si", 0.2486, 0.4986, 0.1615], ["Si", 0.7486, 0.9986, 0.1615], ["Si", 0.7486, 0.4986, 0.1615], ["Ge", 0.0014, 0.2514, 0.1615], ["Ge", 0.0014, 0.7514, 0.1615], ["Ge", 0.5014, 0.2514, 0.1615], ["Ge", 0.5014, 0.7514, 0.1615], ["Ge", 0.1264, 0.1236, 0.1211], ["Ge", 0.3736, 0.3764, 0.1211], ["Ge", 0.1264, 0.6236, 0.1211], ["Ge", 0.3736, 0.8764, 0.1211], ["Ge", 0.6264, 0.1236, 0.1211], ["Ge", 0.8736, 0.3764, 0.1211], ["Ge", 0.6264, 0.6236, 0.1211], ["Ge", 0.8736, 0.8764, 0.1211], ["Ge", 0.9994, 0.9959, 0.0794], ["Ge", 0.2577, 0.2437, 0.078], ["Ge", 0.0024, 0.4916, 0.0809], ["Ge", 0.2502, 0.7512, 0.0793], ["Ge", 0.5011, 0.002, 0.0802], ["Ge", 0.7543, 0.2466, 0.0805], ["Ge", 0.4964, 0.5021, 0.0798], ["Ge", 0.7473, 0.7537, 0.0785], ["Ge", 0.3638, 0.0972, 0.0349], ["Ge", 0.3679, 0.6233, 0.0371], ["Ge", 0.8742, 0.1186, 0.0381], ["Ge", 0.8655, 0.6086, 0.0422], ["Si", 0.1311, 0.3743, 0.0404], ["Si", 0.1243, 0.8739, 0.0387], ["Si", 0.6231, 0.3702, 0.0446], ["Si", 0.6266, 0.8877, 0.0384], ["Si", 0.1354, 0.981, 0.98], ["Si", 0.2173, 0.5224, 0.9999], ["Si", 0.6673, 0.0048, 0.9818], ["Si", 0.7518, 0.4739, 0.0046], ["Ge", 0.0336, 0.2234, 0.0008], ["Ge", 0.0086, 0.7209, 0.0073], ["Ge", 0.515, 0.2313, 0.0061], ["Ge", 0.4517, 0.8038, 0.0054], ["O", 0.438, 0.1227, 0.9322], ["O", 0.4751, 0.3698, 0.6073], ["B", 0.5833, 0.9141, 0.4703], ["O", 0.4533, 0.7871, 0.6679], ["B", 0.6354, 0.9272, 0.6091], ["B", 0.7491, 0.2448, 0.5314], ["O", 0.4998, 0.3953, 0.6736], ["B", 0.5844, 0.1309, 0.6284], ["O", 0.8292, 0.2537, 0.8559], ["B", 0.6068, 0.6273, 0.5286], ["O", 0.132, 0.5742, 0.4931], ["O", 0.3171, 0.9558, 0.6707], ["B", 0.4051, 0.5333, 0.5331], ["O", 0.6259, 0.3017, 0.8457], ["B", 0.3475, 0.359, 0.955], ["B", 0.5282, 0.6146, 0.8562], ["O", 0.6792, 0.2793, 0.5026], ["B", 0.3473, 0.7243, 0.8745], ["O", 0.7258, 0.8574, 0.6217], ["O", 0.3554, 0.8876, 0.7839], ["O", 0.2181, 0.918, 0.9481], ["B", 0.899, 0.9066, 0.9665], ["O", 0.8116, 0.1391, 0.5297], ["B", 0.0324, 0.8325, 0.7808], ["O", 0.2052, 0.7549, 0.5225], ["O", 0.5262, 0.536, 0.5314], ["O", 0.6477, 0.2523, 0.435], ["B", 0.3688, 0.3055, 0.7613], ["O", 0.1019, 0.8994, 0.7574], ["B", 0.5143, 0.7672, 0.7015], ["O", 0.6296, 0.5922, 0.4231], ["O", 0.3054, 0.2862, 0.9268], ["B", 0.8918, 0.0957, 0.6292], ["O", 0.9115, 0.8301, 0.7736], ["B", 0.6155, 0.0292, 0.8316], ["O", 0.0682, 0.0566, 0.7156], ["O", 0.6448, 0.1472, 0.988], ["B", 0.2217, 0.6429, 0.5071], ["O", 0.7255, 0.8226, 0.8032], ["O", 0.7217, 0.5977, 0.5188], ["O", 0.6787, 0.549, 0.9692], ["O", 0.3628, 0.9103, 0.4207], ["B", 0.2032, 0.4088, 0.7962], ["O", 0.5066, 0.2007, 0.6484], ["O", 0.3875, 0.383, 0.7313], ["O", 0.4011, 0.9206, 0.9141], ["O", 0.6153, 0.6968, 0.6986], ["B", 0.6361, 0.4207, 0.8357], ["O", 0.2701, 0.3125, 0.7833], ["B", 0.0696, 0.9366, 0.7216], ["O", 0.5833, 0.011, 0.6333], ["B", 0.3222, 0.8533, 0.4532], ["O", 0.0507, 0.3507, 0.621], ["O", 0.5518, 0.5138, 0.7256], ["O", 0.2842, 0.9253, 0.5534], ["O", 0.0573, 0.5832, 0.8393], ["O", 0.116, 0.6178, 0.9862], ["O", 0.8999, 0.132, 0.592], ["O", 0.0747, 0.2612, 0.7026], ["B", 0.635, 0.5806, 0.7061], ["O", 0.2441, 0.5207, 0.7858], ["O", 0.352, 0.8461, 0.613], ["B", 0.5964, 0.8569, 0.5393], ["O", 0.3897, 0.1386, 0.8269], ["O", 0.1087, 0.6309, 0.4038], ["O", 0.4538, 0.219, 0.7669], ["B", 0.8773, 0.8792, 0.5245], ["B", 0.0173, 0.3636, 0.7032], ["B", 0.2423, 0.615, 0.7627], ["O", 0.5567, 0.4964, 0.853], ["O", 0.4224, 0.4194, 0.4274], ["O", 0.5913, 0.9177, 0.5734], ["O", 0.9188, 0.9029, 0.4885], ["O", 0.347, 0.4607, 0.5595], ["B", 0.7343, 0.2813, 0.5989], ["B", 0.3746, 0.8639, 0.6516], ["O", 0.8063, 0.7642, 0.4509], ["O", 0.8926, 0.1834, 0.6574], ["O", 0.9687, 0.5092, 0.4546], ["B", 0.6344, 0.8105, 0.8293], ["O", 0.2534, 0.756, 0.4466], ["O", 0.9973, 0.9776, 0.9653], ["O", 0.6112, 0.9297, 0.5081], ["O", 0.6661, 0.1808, 0.6041], ["B", 0.8807, 0.3408, 0.8786], ["B", 0.2944, 0.8678, 0.922], ["O", 0.934, 0.6216, 0.5111], ["O", 0.149, 0.6447, 0.7381], ["O", 0.3365, 0.7658, 0.8378], ["O", 0.4525, 0.3431, 0.9742], ["B", 0.3885, 0.797, 0.7598], ["O", 0.7592, 0.3185, 0.5632], ["B", 0.8395, 0.7844, 0.8023], ["B", 0.2515, 0.0372, 0.6498], ["B", 0.4049, 0.3219, 0.4502], ["B", 0.6022, 0.6312, 0.9647], ["O", 0.3392, 0.6874, 0.7599], ["O", 0.4813, 0.8181, 0.7351], ["O", 0.2432, 0.0274, 0.6106], ["B", 0.8891, 0.3358, 0.9496], ["O", 0.8422, 0.3857, 0.9831], ["O", 0.2713, 0.9664, 0.8418], ["O", 0.5692, 0.7391, 0.538], ["B", 0.7143, 0.2191, 0.8516], ["O", 0.0809, 0.7711, 0.8106], ["O", 0.5885, 0.9142, 0.8435], ["O", 0.2735, 0.7625, 0.904], ["B", 0.8061, 0.4457, 0.7123], ["O", 0.4337, 0.6403, 0.8802], ["B", 0.3172, 0.8737, 0.8211], ["B", 0.0087, 0.6833, 0.8276], ["O", 0.8854, 0.9827, 0.6419], ["O", 0.8956, 0.9602, 0.5535], ["B", 0.4679, 0.142, 0.7971], ["B", 0.607, 0.2698, 0.4713], ["O", 0.9885, 0.2682, 0.9538], ["O", 0.2982, 0.261, 0.448], ["O", 0.5293, 0.7134, 0.9607], ["O", 0.1541, 0.1233, 0.9871], ["B", 0.1572, 0.3466, 0.6141], ["O", 0.8173, 0.7785, 0.5343], ["B", 0.4912, 0.3208, 0.6436], ["B", 0.2774, 0.853, 0.522], ["O", 0.4864, 0.2843, 0.4769], ["B", 0.8193, 0.4456, 0.7886], ["O", 0.9404, 0.8996, 0.4214], ["B", 0.8309, 0.8741, 0.6402], ["B", 0.4805, 0.4264, 0.7111], ["B", 0.015, 0.4615, 0.8324], ["O", 0.2839, 0.1272, 0.8843], ["O", 0.8924, 0.3726, 0.6882], ["O", 0.3364, 0.598, 0.5089], ["O", 0.5677, 0.0151, 0.4484], ["O", 0.6869, 0.0991, 0.8538], ["B", 0.8565, 0.2976, 0.6554], ["O", 0.8337, 0.3516, 0.9158], ["O", 0.5654, 0.9637, 0.9512], ["O", 0.595, 0.6994, 0.8383], ["B", 0.0115, 0.5703, 0.4859], ["O", 0.7772, 0.3433, 0.6308], ["O", 0.791, 0.9629, 0.9623], ["O", 0.8865, 0.7079, 0.8287], ["B", 0.2922, 0.9305, 0.5918], ["O", 0.8058, 0.4168, 0.7488], ["O", 0.2714, 0.3415, 0.6096], ["O", 0.3398, 0.8918, 0.4901], ["O", 0.1186, 0.111, 0.4216], ["O", 0.0649, 0.4636, 0.7173], ["B", 0.888, 0.8557, 0.4533], ["O", 0.9642, 0.4157, 0.8676], ["O", 0.929, 0.4644, 0.7998], ["O", 0.8802, 0.7768, 0.6574], ["B", 0.3154, 0.0767, 0.8501], ["B", 0.3428, 0.1785, 0.9138], ["O", 0.9906, 0.6466, 0.6937], ["O", 0.0394, 0.859, 0.693], ["B", 0.87, 0.077, 0.5577], ["B", 0.3691, 0.3938, 0.5906], ["O", 0.194, 0.1321, 0.6662], ["O", 0.2768, 0.4565, 0.9632], ["O", 0.5684, 0.0741, 0.7982], ["B", 0.8232, 0.6647, 0.5194], ["O", 0.1128, 0.3864, 0.8196], ["B", 0.9722, 0.763, 0.6825], ["O", 0.9075, 0.7865, 0.9721], ["O", 0.7408, 0.5278, 0.694], ["B", 0.0681, 0.5866, 0.7168], ["B", 0.1113, 0.1469, 0.6946], ["O", 0.5725, 0.8028, 0.4544], ["B", 0.4675, 0.0045, 0.9325], ["O", 0.7161, 0.4572, 0.8092]]}, "definitions": "The barrier for holes is the channel's valence edge less the insulator's, and that for electrons is the insulator's conduction edge less the channel's. By our own rule, the glass's valence edge passes over one filled level for every 20 anions, which in oxides usually puts it 0.2 to 0.7 eV under the highest, and with nitrogen can put it further. Its conduction edge passes over up to as many empty levels that are spread over fewer than ten atoms.", "run_times": ["r²SCAN and HSE06 on the channel's crystal in our DFT code (8 atoms): 227 s on 16 vCPUs (AMD EPYC).", "melt, quench and vibrations of the glass with PET-MAD, 6 runs (130 atoms): 1,594 to 1,760 s each on 4 vCPUs (Intel Xeon).", "r²SCAN relaxation of the glass in our DFT code, 6 runs (130 atoms): 505 to 1,236 s each on 16 vCPUs (AMD EPYC, Intel Xeon).", "levels of the glass in our DFT code, once with HSE06 and twice with dielectric-dependent PBE0, 6 runs (130 atoms): 222 to 370 s each on 16 vCPUs (AMD EPYC, Intel Xeon).", "melt and quench of the insulator on the channel with PET-MAD, 10 runs (259 atoms): 633 to 2,211 s each on 16 vCPUs (AMD EPYC, Intel Xeon).", "r²SCAN relaxation of the stack in our DFT code, 10 runs (259 atoms): 213 to 489 s each on 16 vCPUs (AMD EPYC, Intel Xeon)."]}